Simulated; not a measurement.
{"material": "amorphous SiO₂/largely crystalline HfO₂ with an oxide layer of 75% Tc and 25% Nb", "family": "dipole layers between amorphous silica and largely crystalline hafnia", "design": {"dopant": "Nb", "codopant": "Tc", "share": 75}, "added_cations_1e14_per_cm2": {"Nb": 1.81, "Tc": 5.44}, "method": "Learned potentials made this structure. NEP89 quenched the two films, and PET-MAD relaxed them, and then, with every mass set to 25 u, melted the middle of the stack at 5000 K, held it at 3200 K for 4.5 ps, cooled it to 1400 K in 9 ps and then to 100 K, and relaxed it. r²SCAN at 500 eV (PAW, Γ point, dipole correction) then relaxed it for up to 12 steps, towards 0.12 eV/Å. Atoms tagged 0 stayed where the potentials put them, and those tagged 2 moved as one body. The undoped stacks' and crystalline oxides' values were calculated beforehand in the DFT code, with the same PAW files. A threshold shift is the vacuum step of a blank, which is the same stack with a layer of HfO₂, less this stack's. In trials with Tc alone, no chain of bonds joined the silica to the hafnia in 8 of 11 cells. The shift of such a cell is that of two separate faces with the oxide between them, and not of a bonded gate stack.", "check_against_measurements": "This method missed its check: for six elements, differences between mean shifts were 0.32 V off, where 0.25 was allowed and predicting no change gives 0.44. That supports a large change's direction, and not its size. The other quantities are unchecked. No measured shift was compared for Nb. No measured shift was compared for Tc.", "limits": "There is no silicon channel, gate metal or fixed charge, and the layer was put at the interface by hand. The potentials have no explicit long-range electrostatics. PET-MAD's energies favour large dipoles more than r²SCAN's do, so it probably exaggerates differences between layers. The slab's free faces can set its gap. The melt's height is fixed by an assumed volume for each oxide, which the added thickness mostly repeats.", "note": "This is one small glass. Its step scatters from glass to glass by 0.6 to 1.2 V, depending on the layer, so only the mean of many is a prediction. A state's shares are as the DFT code divides it among the atoms, and another division would give other shares.", "zero_of_the_shifts": "The blank only adds HfO₂ to HfO₂, which should shift nothing, yet its vacuum step lies 0.26 ± 0.05 V from that of the stack with no layer, for an unknown cause. So the zero of these shifts is unsure by about that much, and those from the blank were mostly more negative than the measured ones.", "r2SCAN": {"vacuum_step_hafnia_less_silica_eV": -1.111, "slab_gap_eV": 1.565, "highest_filled_state_shares": {"O": 0.95, "Si": 0.0, "Hf": 0.05, "Tc": 0.0, "Nb": 0.0}, "lowest_empty_state_shares": {"O": 0.49, "Si": 0.0, "Hf": 0.02, "Tc": 0.48, "Nb": 0.02}, "threshold_shift_V": 0.084, "largest_force_left_eV_per_angstrom": 0.957, "dopants": {"Nb": {"effective_coordination_number": 5.1, "oxygen_bond_angstrom": 1.937, "share_of_its_oxygens_on_Si": 0.5, "share_of_its_oxygens_on_Hf": 0.2}, "Tc": {"effective_coordination_number": 3.83, "oxygen_bond_angstrom": 1.707, "share_of_its_oxygens_on_Si": 0.04, "share_of_its_oxygens_on_Hf": 0.29}}, "Si_O_Si_bridges": 44, "oxygens_on_one_Si": 8, "O_O_bonds": 0}, "structure_from_the_learned_potentials": {"cell_angstrom": [10.5, 10.5, 32.0], "elements": "O Si O Si O O O O O O Si O Si O O O O Si O Si O O O Si O O Si O O O O Si Si Si O O Si O Si O O O O O O O Si Si Si O Si O Si Si O Si O O O O Si O Si Si O O O O O O Si O O Hf O O O O O O O Hf O O Hf O O Hf Hf Hf Hf O O O O O Hf O O O O O Hf O Hf Hf Hf O Hf O Hf Hf O O O Hf O Hf Hf O O O O Hf O O O O O O Hf O O Hf O O Hf O O Hf Hf O O O O O O Tc O O Nb O O O O O O O O Tc O O O Tc O O Tc Nb Tc O Tc O O O O O O O", "tags": "1000110001011011010110111001100111110001110011100010011110000100000001001121121222111222111222112121122121211221121121122122122221122211211222111111111111111111111111111111111111", "positions_angstrom": [[0.995, 3.481, 10.312], [8.499, 0.38, 6.64], [6.005, 5.307, 8.232], [9.253, 5.872, 7.175], [7.732, 1.276, 12.54], [6.685, 4.15, 10.465], [2.183, 1.842, 8.421], [8.112, 10.235, 8.083], [0.698, 2.908, 6.5], [6.282, 8.909, 9.451], [9.8, 2.844, 7.347], [9.51, 5.214, 10.447], [1.002, 2.043, 9.535], [5.594, 0.103, 7.614], [7.922, 3.846, 18.797], [9.251, 10.294, 11.02], [1.512, 9.627, 8.089], [6.584, 8.198, 10.882], [10.091, 1.973, 8.684], [9.309, 6.767, 10.062], [4.507, 5.188, 12.16], [7.318, 10.379, 5.628], [6.892, 0.839, 10.082], [5.356, 3.97, 11.5], [6.95, 9.397, 11.917], [7.854, 5.862, 6.342], [1.434, 7.113, 6.326], [1.051, 9.305, 12.135], [2.628, 8.452, 10.06], [1.994, 0.681, 6.06], [9.397, 4.352, 7.714], [1.589, 8.046, 11.251], [0.172, 0.117, 11.769], [6.51, 3.877, 17.975], [4.182, 9.982, 12.934], [5.264, 7.493, 11.482], [5.011, 2.874, 6.425], [5.503, 6.865, 6.125], [4.252, 7.87, 6.132], [7.936, 7.29, 10.758], [2.594, 7.108, 12.121], [1.066, 0.934, 10.694], [9.069, 6.907, 8.438], [4.816, 9.271, 5.417], [0.209, 7.449, 10.597], [9.477, 2.759, 21.405], [9.031, 2.051, 13.118], [2.5, 8.381, 8.481], [2.096, 2.129, 6.816], [8.59, 2.023, 6.618], [4.159, 6.737, 12.408], [5.71, 4.23, 5.844], [5.738, 3.947, 9.108], [10.439, 4.222, 11.288], [0.762, 5.051, 12.446], [7.708, 0.207, 11.364], [9.26, 1.029, 18.456], [1.685, 7.072, 7.945], [0.053, 6.23, 6.207], [9.991, 10.393, 6.334], [1.025, 9.971, 6.559], [4.314, 6.976, 14.03], [6.66, 10.376, 8.795], [6.28, 5.552, 6.631], [3.852, 8.416, 7.599], [5.303, 1.534, 5.543], [3.381, 3.003, 6.391], [5.571, 2.79, 7.97], [1.128, 8.597, 5.731], [10.261, 0.972, 13.112], [5.718, 0.02, 5.99], [2.946, 6.941, 5.64], [1.264, 2.391, 22.369], [7.939, 9.345, 21.305], [6.434, 9.12, 24.764], [0.747, 7.92, 22.34], [5.384, 8.755, 19.205], [6.431, 3.873, 24.765], [5.245, 7.582, 16.842], [8.184, 3.547, 26.576], [8.184, 8.798, 26.576], [4.682, 4.988, 25.058], [4.676, 0.023, 22.91], [1.248, 10.446, 22.866], [10.044, 1.146, 22.434], [9.932, 9.121, 24.76], [1.19, 1.105, 26.523], [8.182, 10.236, 25.05], [1.009, 3.979, 21.15], [2.948, 1.316, 22.504], [6.285, 7.149, 18.665], [9.936, 1.147, 24.569], [4.684, 1.105, 26.523], [2.93, 3.874, 24.766], [4.306, 6.158, 19.19], [1.213, 10.33, 19.117], [4.684, 10.235, 25.051], [6.815, 9.836, 15.353], [1.181, 3.545, 26.583], [9.815, 6.27, 17.784], [6.046, 8.306, 21.838], [6.433, 6.397, 24.574], [2.932, 7.651, 26.155], [8.177, 5.204, 22.828], [2.932, 2.398, 26.15], [4.856, 4.172, 20.948], [9.933, 2.401, 26.151], [2.39, 7.7, 17.816], [8.232, 4.193, 20.709], [1.178, 8.798, 26.577], [1.183, 4.986, 25.058], [10.033, 6.474, 22.497], [9.954, 5.35, 20.737], [2.935, 1.151, 24.563], [8.113, 0.289, 22.898], [1.423, 9.217, 21.049], [4.679, 3.545, 26.579], [6.578, 6.5, 22.476], [4.608, 9.381, 20.896], [9.936, 3.87, 24.764], [8.176, 1.108, 26.52], [0.945, 5.03, 22.892], [1.189, 6.358, 26.527], [1.182, 10.237, 25.05], [8.397, 7.78, 22.441], [2.937, 6.401, 24.571], [2.931, 9.126, 24.768], [9.932, 6.397, 24.573], [8.185, 6.357, 26.529], [6.442, 0.217, 20.887], [6.245, 1.421, 22.449], [6.431, 1.148, 24.564], [4.684, 8.795, 26.576], [6.434, 7.649, 26.155], [5.336, 3.567, 19.05], [6.743, 3.128, 21.529], [9.933, 7.653, 26.152], [6.868, 7.11, 14.674], [5.01, 5.274, 22.708], [6.431, 2.4, 26.148], [8.185, 4.987, 25.056], [4.683, 6.354, 26.533], [4.491, 2.526, 22.193], [5.168, 1.462, 14.828], [6.284, 5.418, 17.391], [9.27, 5.654, 14.468], [3.526, 5.461, 16.503], [0.434, 1.238, 18.446], [9.176, 8.657, 14.798], [9.808, 10.174, 21.065], [6.418, 2.889, 14.687], [5.831, 4.65, 14.828], [6.55, 2.942, 16.616], [4.453, 3.62, 10.133], [3.007, 0.244, 20.868], [9.481, 3.219, 12.105], [0.954, 1.476, 16.868], [8.145, 8.055, 19.585], [3.172, 9.977, 15.48], [0.39, 5.245, 14.25], [10.162, 8.953, 17.399], [8.334, 2.672, 14.453], [2.907, 4.194, 20.816], [2.96, 6.153, 18.065], [3.085, 8.175, 20.916], [2.517, 1.504, 13.736], [9.664, 7.782, 18.483], [5.125, 6.266, 15.578], [7.682, 8.413, 15.501], [7.8, 7.897, 17.223], [3.735, 0.457, 14.236], [5.798, 3.08, 12.775], [6.621, 5.756, 20.494], [0.363, 7.851, 19.73], [0.697, 3.797, 15.043], [1.356, 6.454, 14.902], [1.702, 5.235, 18.693], [0.853, 2.64, 19.429]]}, "structure_after_r2SCAN": {"cell_angstrom": [10.5, 10.5, 32.0], "elements": "O Si O Si O O O O O O Si O Si O O O O Si O Si O O O Si O O Si O O O O Si Si Si O O Si O Si O O O O O O O Si Si Si O Si O Si Si O Si O O O O Si O Si Si O O O O O O Si O O Hf O O O O O O O Hf O O Hf O O Hf Hf Hf Hf O O O O O Hf O O O O O Hf O Hf Hf Hf O Hf O Hf Hf O O O Hf O Hf Hf O O O O Hf O O O O O O Hf O O Hf O O Hf O O Hf Hf O O O O O O Tc O O Nb O O O O O O O O Tc O O O Tc O O Tc Nb Tc O Tc O O O O O O O", "tags": "1000110001011011010110111001100111110001110011100010011110000100000001001121121222111222111222112121122121211221121121122122122221122211211222111111111111111111111111111111111111", "positions_angstrom": [[1.048, 3.532, 10.242], [8.499, 0.38, 6.64], [6.005, 5.307, 8.232], [9.253, 5.872, 7.175], [7.751, 1.269, 12.533], [6.694, 4.152, 10.448], [2.183, 1.842, 8.421], [8.112, 10.235, 8.083], [0.698, 2.908, 6.5], [6.307, 8.904, 9.424], [9.8, 2.844, 7.347], [9.567, 5.261, 10.446], [1.01, 2.067, 9.521], [5.594, 0.103, 7.614], [8.513, 4.58, 18.311], [9.275, 10.314, 11.013], [1.512, 9.627, 8.089], [6.601, 8.194, 10.848], [10.091, 1.973, 8.684], [9.324, 6.796, 10.052], [4.523, 5.219, 12.134], [7.318, 10.379, 5.628], [6.893, 0.84, 10.08], [5.359, 3.999, 11.473], [6.987, 9.383, 11.89], [7.854, 5.862, 6.342], [1.434, 7.113, 6.326], [1.101, 9.347, 12.11], [2.652, 8.492, 10.053], [1.994, 0.681, 6.06], [9.397, 4.352, 7.714], [1.595, 8.081, 11.221], [0.199, 0.146, 11.75], [7.042, 4.506, 17.636], [4.519, 10.601, 12.792], [5.245, 7.513, 11.378], [5.011, 2.874, 6.425], [5.503, 6.865, 6.125], [4.252, 7.87, 6.132], [7.944, 7.28, 10.752], [2.575, 7.073, 12.04], [1.087, 0.968, 10.682], [9.069, 6.907, 8.438], [4.816, 9.271, 5.417], [0.206, 7.515, 10.572], [10.231, 3.678, 20.776], [9.065, 2.088, 12.997], [2.5, 8.381, 8.481], [2.096, 2.129, 6.816], [8.59, 2.023, 6.618], [4.153, 6.766, 12.316], [5.71, 4.23, 5.844], [5.738, 3.947, 9.108], [10.473, 4.216, 11.234], [0.734, 4.937, 12.505], [7.724, 0.21, 11.347], [10.354, 2.021, 17.331], [1.685, 7.072, 7.945], [0.053, 6.23, 6.207], [9.991, 10.393, 6.334], [1.025, 9.971, 6.559], [4.374, 7.15, 13.892], [6.66, 10.376, 8.795], [6.28, 5.552, 6.631], [3.852, 8.416, 7.599], [5.303, 1.534, 5.543], [3.381, 3.003, 6.391], [5.571, 2.79, 7.97], [1.128, 8.597, 5.731], [10.314, 1.036, 13.079], [5.718, 0.02, 5.99], [2.946, 6.941, 5.64], [1.829, 3.333, 22.022], [8.661, 10.264, 20.616], [7.162, 10.06, 24.14], [1.408, 8.875, 21.595], [6.105, 9.557, 18.614], [7.159, 4.814, 24.141], [5.636, 8.088, 16.449], [8.912, 4.487, 25.952], [8.912, 9.739, 25.953], [5.41, 5.928, 24.435], [5.389, 0.943, 22.247], [1.983, 11.394, 22.19], [10.747, 2.031, 21.827], [10.66, 10.062, 24.137], [1.918, 2.045, 25.9], [8.91, 11.176, 24.427], [1.635, 4.81, 20.63], [3.646, 2.464, 21.843], [6.888, 7.886, 18.172], [10.664, 2.087, 23.946], [5.412, 2.045, 25.899], [3.658, 4.815, 24.142], [4.99, 6.928, 18.95], [2.012, 11.15, 18.398], [5.412, 11.175, 24.428], [7.155, 10.243, 14.859], [1.909, 4.485, 25.96], [10.499, 7.028, 17.273], [6.747, 9.262, 21.22], [7.161, 7.338, 23.95], [3.66, 8.591, 25.532], [8.882, 6.14, 22.227], [3.66, 3.338, 25.527], [5.542, 4.938, 20.646], [10.661, 3.341, 25.528], [3.055, 8.396, 17.446], [8.91, 5.104, 20.168], [1.906, 9.738, 25.954], [1.911, 5.926, 24.434], [10.747, 7.409, 21.873], [10.613, 6.25, 20.159], [3.663, 2.092, 23.94], [8.838, 1.148, 22.272], [2.149, 10.226, 20.402], [5.407, 4.485, 25.956], [7.304, 7.485, 21.88], [5.323, 10.373, 20.265], [10.664, 4.81, 24.141], [8.904, 2.048, 25.897], [1.701, 6.003, 22.248], [1.917, 7.298, 25.904], [1.91, 11.178, 24.426], [9.105, 8.706, 21.766], [3.665, 7.341, 23.947], [3.659, 10.066, 24.145], [10.66, 7.337, 23.95], [8.913, 7.297, 25.905], [7.184, 1.137, 20.218], [6.996, 2.25, 21.883], [7.159, 2.088, 23.941], [5.412, 9.735, 25.953], [7.162, 8.589, 25.532], [5.904, 4.298, 18.753], [7.463, 4.001, 21.012], [10.661, 8.594, 25.529], [7.01, 7.483, 14.168], [5.689, 6.288, 22.128], [7.159, 3.34, 25.525], [8.913, 5.927, 24.432], [5.411, 7.295, 25.909], [5.372, 3.486, 22.106], [5.203, 1.842, 14.979], [6.762, 5.99, 16.945], [9.27, 6.019, 14.337], [3.911, 5.93, 16.468], [1.481, 2.155, 17.685], [9.386, 8.96, 14.05], [10.504, 11.134, 20.364], [6.566, 3.148, 14.604], [6.039, 4.937, 14.599], [6.93, 3.382, 16.457], [4.445, 3.65, 10.12], [3.759, 1.288, 20.25], [9.461, 3.129, 11.842], [2.352, 2.44, 16.291], [8.801, 8.942, 18.897], [2.994, 10.495, 15.014], [0.371, 5.495, 14.236], [10.65, 9.697, 16.647], [8.461, 2.868, 14.276], [3.627, 4.382, 20.574], [3.577, 6.892, 17.917], [3.79, 9.172, 20.253], [2.8, 2.153, 13.337], [10.318, 8.59, 17.854], [5.495, 6.64, 15.32], [7.958, 8.778, 14.877], [8.323, 8.331, 16.561], [3.854, 1.032, 14.02], [5.82, 3.113, 12.738], [7.39, 6.676, 19.922], [1.029, 8.814, 19.045], [0.6, 4.252, 15.339], [1.39, 6.773, 14.624], [2.364, 6.132, 18.821], [1.673, 3.448, 18.859]]}, "run_times": ["melt and quench of 2 cells with the learned potential PET-MAD, 64 runs (178 atoms): 2,289 to 5,426 s each on 4 vCPUs (AMD EPYC, Intel Xeon).", "r²SCAN relaxation, 127 runs (178 atoms): 216 to 880 s each on 16 vCPUs (AMD EPYC, Intel Xeon).", "HSE06 single point, 4 runs (178 atoms): 954 to 1,669 s each on 16 vCPUs (AMD EPYC, Intel Xeon)."]}